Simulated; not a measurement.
{"formula": "SrTiO3", "space_group": "R-3c", "property": "point defect", "of": {"defect": "Ti on Sr's site"}, "method": {"name": "HSE06 supercell at one k-point, with the atoms held where r²SCAN left them after a search in PBEsol, and corrected for its size", "program": "VASP 6.6.1, with our DFT code for the band gap and the permittivities, and pydefect 0.10.1 for the correction", "known_error": "This sort of defect wasn't checked systematically, but donors' levels deeper than 0.1 eV were 0.3 eV from measured ones on average, and anion vacancies' 0.5 eV."}, "notes": ["Charges from +2 to 0 were calculated, in a supercell of 60 atoms whose images lie 9.6 Å apart. There, at one mean-value k-point, away from Γ, VASP relaxed 13 defect structures with PBEsol, and then, with r²SCAN, the best at each charge that the defect held. A relaxation stops, often at its first step in the second functional, once it is predicted to gain under 4 meV more in the first or 8 meV in the second, and that gain is counted. One that runs out of steps may have up to 50 meV left. The size correction (after Kumagai and Oba) uses a static permittivity taken as over 200. In our DFT code's perturbation theory with r²SCAN a polar vibration is imaginary, at 92i cm⁻¹, so the crystal has no static permittivity of its own, and that vibration is taken as real and very soft.", "Where Ti has a partly filled d or f shell, its levels are less sure, since its structures and spins come from semilocal functionals, and a hybrid too can misplace such a shell.", "Each charge's spin was chosen at a k-point that splits degenerate levels, and in PBEsol unless another came close there, so a higher one may be the true one. Only the nearest neighbours are listed, so longer bonds may be left out.", "In such a compound of Ti, HSE06's gap may be too wide as well as too narrow, and the levels' depths err with it.", "The remaining notes are on the crystal's structure and ground state.", "The gap in r²SCAN is typically 20 to 30% too narrow, by our tests."], "caution": "Some of these results are doubtful; see the notes after them.", "values": {"host_band_gap_eV": 3.4, "stable_charges": [2, 1, 0], "further_charges_may_be_stable": true, "transition_levels": [{"charges": "+2/+1", "above_valence_band_eV": 2.6, "below_conduction_band_eV": 0.8}, {"charges": "+1/0", "above_valence_band_eV": null, "below_conduction_band_eV": null}]}, "structure": {"cell": {"a": 5.526, "c": 13.518}, "sites": [["Sr", "6a", 0, 0, 0.25], ["Ti", "6b", 0, 0, 0], ["O", "18e", 0.4815, 0, 0.25]], "relaxed_in": "r²SCAN", "starting_structure": "a calculated one from the Open Quantum Materials Database"}, "ground_state": {"method": "r²SCAN", "program": "our DFT code", "energy_above_hull_meV_per_atom": 0, "magnetic_order": "none"}, "notes_on_the_results": {"notes": ["By its imaginary polar vibration the perfect crystal would distort at 0 K, and these numbers are for the undistorted form.", "VASP then ran HSE06 on three of the defect's structures and on the perfect cell, with the atoms held. Those are the states that were stable in r²SCAN or might become so, with any other spin that lay lowest in PBEsol but that neither of the two could hold, and the hybrid hasn't tested any other charge. The valence-band top is the perfect cell's highest level, moved by r²SCAN's step from its k-point to the true top, and the gap of 3.4 eV is HSE06's by our DFT code.", "As the Fermi level rises through the gap, the defect's charge goes from +2 to +1, then 0. (+2/+1) lies 2.60 eV above the valence-band top and 0.80 eV below the conduction-band bottom. (+1/0) isn't settled: at a charge of 0, a further electron may well be held like the one before it, but this method can't show by how much. It isn't known whether the defect can turn negative.", "Counting from the valence-band top, the study from r²SCAN's energies, in the same gap, has (+2/+1) at 2.70 eV; (+1/0) not settled. That study's energy at a charge of +1 isn't plain r²SCAN's, whose self-interaction tends to spread a carrier. The trapped electron's energy is taken from its orbital, as calculated in the same structure without that carrier.", "At a charge of +2, it has 6 O at 1.91 to 2.92 Å, where Sr had 12 O at 2.66 to 2.87 Å (of which 6 O are now 3.01 to 3.66 Å away), and lies 1.0 Å off the site. At a charge of +1, with one unpaired electron and 96% of the atoms' spin on one Ti, it has 6 O at 2.02 to 2.89 Å, where Sr had 12 O at 2.66 to 2.87 Å (of which 6 O are now 2.97 to 3.61 Å away), and lies 0.9 Å off the site.", "With self-interaction taken out, the study in r²SCAN traps an electron 0.71 eV from the conduction-band bottom, at a charge of +1. Methods can differ by half an eV or more on such a carrier, even on one structure."]}, "run_times": {"this_property": ["Our DFT code, r²SCAN single point, 2 runs (10 atoms): 6 s (4×4×4 k-mesh) and 6 s (7×7×7 k-mesh) on 4 vCPUs (AMD EPYC).", "Our DFT code, HSE06 single point (10 atoms, 4×4×4 k-mesh): 10 s on 16 vCPUs (AMD EPYC).", "Our DFT code, r²SCAN single point with band energies (10 atoms, 243 k-points, bands at 4 k-points): 7 s on 4 vCPUs (AMD EPYC).", "Our DFT code, r²SCAN DFPT Γ-point phonons, permittivity and Born charges with their ground state (10 atoms, 5×5×5 k-mesh, further k-points of its own for the field's response): 19 s on 16 vCPUs (AMD EPYC).", "pydefect, finite-size charge corrections, 15 runs: 2 to 4 s each on 4 vCPUs, summing to 36 s.", "Its runs, timed or not, include those on the perfect crystal, and the semilocal search for the defect's structures."]}}